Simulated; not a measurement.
{"series": "Binding of L, with a charge of −1, to give Al(III) with 2 × L, at a net charge of +1", "what_changes": "the ligand L", "about": "These values are gathered from the members' own records, and the series may have further members that aren't given here. A pair of members is compared in the methods that have both. The methods disagree on it if two put it in opposite orders, each by more than any stated margin, and it's otherwise too close to tell if one is within that margin. Signs are counted likewise. A percentage is null where the mean size is within the margin. Agreement between methods doesn't show that they're right.", "quantities": [{"quantity": "log₁₀ K of binding, with 12 outer waters", "methods_and_checks": ["Single points in def2-TZVPD and SMD water, with any CCSD(T) in a local approximation (DLPNO) and near its basis limit, on B3LYP-D4's structures and vibrations of the lowest forms that a learned potential proposed, at 25 °C. Any CCSD(T) has ωB97M-V's outer waters. All methods share their arrangements, which scatter by about 6 kJ/mol a solute, so small differences between members may be chance. Against 553 binding constants that were measured, or follow from measured constants, ωB97M-V's values with 12 outer waters were 2.5 powers of ten off on average (50% of their mean size), with a mean error of +1.8. The other methods' average misses were: PBE0-D3(BJ) 3.3, r²SCAN-D4 2.9, CCSD(T) 2.5 (on 131). Between like-charged cases that differ only in the ion or the ligand, the 2741 changes were off by 67% of their measured mean size, and 92% of the 1754 of a power of ten or more had the right sign. Within one oxidation state, the 2708 changes were off by 67% of their measured mean size, and 92% of the 1736 of a power of ten or more had the right sign. The check of ωB97M-V, whose marks were 2 powers of ten, 50% and 85%, was missed."], "members": [{"member": "acetate, as C₂H₃O₂⁻", "note": "[Al(C₂H₃O₂)(H₂O)₅]²⁺ + C₂H₃O₂⁻ ⇌ [Al(C₂H₃O₂)₂(H₂O)₄]⁺ + H₂O.", "ωB97M-V": 1.2, "PBE0-D3(BJ)": 2.1, "r²SCAN-D4": 0.9, "CCSD(T)": 1.6}, {"member": "acetylacetonate, as C₅H₇O₂⁻", "note": "[Al(C₅H₇O₂)(H₂O)₄]²⁺ + C₅H₇O₂⁻ ⇌ [Al(C₅H₇O₂)₂(H₂O)₂]⁺ + 2 H₂O. Its record lists a doubt.", "ωB97M-V": 8.5, "PBE0-D3(BJ)": 8.8, "r²SCAN-D4": 8.0}, {"member": "chloride, as Cl⁻", "note": "[AlCl(H₂O)₅]²⁺ + Cl⁻ ⇌ [AlCl₂(H₂O)₄]⁺ + H₂O. Its record lists a doubt.", "ωB97M-V": -5.9, "PBE0-D3(BJ)": -5.9, "r²SCAN-D4": -6.5, "CCSD(T)": -4.8}, {"member": "fluoride, as F⁻", "note": "[AlF(H₂O)₅]²⁺ + F⁻ ⇌ [AlF₂(H₂O)₄]⁺ + H₂O.", "ωB97M-V": 5.2, "PBE0-D3(BJ)": 5.2, "r²SCAN-D4": 4.6, "CCSD(T)": 7.0}, {"member": "glycinate, as C₂H₄NO₂⁻", "note": "[Al(C₂H₄NO₂)(H₂O)₄]²⁺ + C₂H₄NO₂⁻ ⇌ [Al(C₂H₄NO₂)₂(H₂O)₂]⁺ + 2 H₂O.", "ωB97M-V": 7.5, "PBE0-D3(BJ)": 7.8, "r²SCAN-D4": 5.6, "CCSD(T)": 8.1}, {"member": "peroxide, as HO₂⁻", "note": "[Al(HO₂)(H₂O)₅]²⁺ + HO₂⁻ ⇌ [Al(HO₂)₂(H₂O)₄]⁺ + H₂O.", "ωB97M-V": 2.9, "PBE0-D3(BJ)": 2.5, "r²SCAN-D4": 1.7, "CCSD(T)": 3.6}, {"member": "silicate, as H₃SiO₄⁻", "note": "[Al(H₃SiO₄)(H₂O)₅]²⁺ + H₃SiO₄⁻ ⇌ [Al(H₃SiO₄)₂(H₂O)₄]⁺ + H₂O.", "ωB97M-V": 4.5, "PBE0-D3(BJ)": 4.4, "r²SCAN-D4": 3.5, "CCSD(T)": 4.8}], "agreement": {"margin": 0.5, "all methods": {"on_each_member's_sign": {"agree": 7, "disagree": 0}, "on_each_pair's_order": {"agree": 20, "disagree": 0, "too_close_to_tell": 1}}, "PBE0-D3(BJ) against ωB97M-V": {"on_each_member's_sign": {"agree": 7, "disagree": 0}, "on_each_pair's_order": {"agree": 20, "disagree": 0, "too_close_to_tell": 1}, "mean_difference": 0.143, "mean_absolute_difference_as_percent_of_the_mean_size": 5.6, "mean_absolute_difference_in_changes_between_members_as_percent_of_their_mean_size": 8.6}, "r²SCAN-D4 against ωB97M-V": {"on_each_member's_sign": {"agree": 7, "disagree": 0}, "on_each_pair's_order": {"agree": 21, "disagree": 0}, "mean_difference": -0.871, "mean_absolute_difference_as_percent_of_the_mean_size": 17.1, "mean_absolute_difference_in_changes_between_members_as_percent_of_their_mean_size": 11.4}, "CCSD(T) against ωB97M-V": {"on_each_member's_sign": {"agree": 6, "disagree": 0}, "on_each_pair's_order": {"agree": 15, "disagree": 0}, "mean_difference": 0.817, "mean_absolute_difference_as_percent_of_the_mean_size": 18.0, "mean_absolute_difference_in_changes_between_members_as_percent_of_their_mean_size": 12.0}}}, {"quantity": "log₁₀ K of binding, with no outer waters", "methods_and_checks": ["Single points in def2-TZVPD and SMD water, with any CCSD(T) in a local approximation (DLPNO) and near its basis limit, on B3LYP-D4's structures and vibrations of the lowest forms that a learned potential proposed, at 25 °C. Each species' form was chosen by ωB97M-V, allowing for outer waters, and so needn't be its lowest without them, or in another method. Against 553 binding constants that were measured, or follow from measured constants, ωB97M-V's values with no outer waters were 9.3 powers of ten off on average (185% of their mean size), with a mean error of +9.3. The other methods' average misses were: PBE0-D3(BJ) 10.0, r²SCAN-D4 10.1, LC-ωPBE-D3(BJ) 10.4, CCSD(T) 9.1 (on 188). Between like-charged cases that differ only in the ion or the ligand, the 2741 changes were off by 121% of their measured mean size, and 93% of the 1754 of a power of ten or more had the right sign. Within one oxidation state, the 2708 changes were off by 120% of their measured mean size, and 93% of the 1736 of a power of ten or more had the right sign. The check of ωB97M-V, whose marks were 2 powers of ten, 50% and 85%, was missed."], "members": [{"member": "acetate, as C₂H₃O₂⁻", "note": "[Al(C₂H₃O₂)(H₂O)₅]²⁺ + C₂H₃O₂⁻ ⇌ [Al(C₂H₃O₂)₂(H₂O)₄]⁺ + H₂O.", "ωB97M-V": 10.6, "PBE0-D3(BJ)": 10.9, "r²SCAN-D4": 11.1, "LC-ωPBE-D3(BJ)": 10.6, "CCSD(T)": 11.0}, {"member": "acetylacetonate, as C₅H₇O₂⁻", "note": "[Al(C₅H₇O₂)(H₂O)₄]²⁺ + C₅H₇O₂⁻ ⇌ [Al(C₅H₇O₂)₂(H₂O)₂]⁺ + 2 H₂O. Its record lists a doubt.", "ωB97M-V": 20.9, "PBE0-D3(BJ)": 20.6, "r²SCAN-D4": 20.2, "LC-ωPBE-D3(BJ)": 21.4}, {"member": "chloride, as Cl⁻", "note": "[AlCl(H₂O)₅]²⁺ + Cl⁻ ⇌ [AlCl₂(H₂O)₄]⁺ + H₂O. Its record lists a doubt.", "ωB97M-V": 6.0, "PBE0-D3(BJ)": 6.7, "r²SCAN-D4": 6.1, "LC-ωPBE-D3(BJ)": 7.1, "CCSD(T)": 7.1}, {"member": "fluoride, as F⁻", "note": "[AlF(H₂O)₅]²⁺ + F⁻ ⇌ [AlF₂(H₂O)₄]⁺ + H₂O.", "ωB97M-V": 23.8, "PBE0-D3(BJ)": 23.7, "r²SCAN-D4": 24.8, "LC-ωPBE-D3(BJ)": 22.7, "CCSD(T)": 25.6}, {"member": "glycinate, as C₂H₄NO₂⁻", "note": "[Al(C₂H₄NO₂)(H₂O)₄]²⁺ + C₂H₄NO₂⁻ ⇌ [Al(C₂H₄NO₂)₂(H₂O)₂]⁺ + 2 H₂O.", "ωB97M-V": 17.4, "PBE0-D3(BJ)": 18.2, "r²SCAN-D4": 16.9, "LC-ωPBE-D3(BJ)": 18.9, "CCSD(T)": 17.9}, {"member": "peroxide, as HO₂⁻", "note": "[Al(HO₂)(H₂O)₅]²⁺ + HO₂⁻ ⇌ [Al(HO₂)₂(H₂O)₄]⁺ + H₂O.", "ωB97M-V": 16.3, "PBE0-D3(BJ)": 16.5, "r²SCAN-D4": 16.9, "LC-ωPBE-D3(BJ)": 16.1, "CCSD(T)": 17.1}, {"member": "silicate, as H₃SiO₄⁻", "note": "[Al(H₃SiO₄)(H₂O)₅]²⁺ + H₃SiO₄⁻ ⇌ [Al(H₃SiO₄)₂(H₂O)₄]⁺ + H₂O.", "ωB97M-V": 16.9, "PBE0-D3(BJ)": 17.4, "r²SCAN-D4": 17.2, "LC-ωPBE-D3(BJ)": 17.3, "CCSD(T)": 17.2}], "agreement": {"margin": 0.5, "all methods": {"on_each_member's_sign": {"agree": 7, "disagree": 0}, "on_each_pair's_order": {"agree": 18, "disagree": 0, "too_close_to_tell": 3}}, "PBE0-D3(BJ) against ωB97M-V": {"on_each_member's_sign": {"agree": 7, "disagree": 0}, "on_each_pair's_order": {"agree": 20, "disagree": 0, "too_close_to_tell": 1}, "mean_difference": 0.3, "mean_absolute_difference_as_percent_of_the_mean_size": 2.6, "mean_absolute_difference_in_changes_between_members_as_percent_of_their_mean_size": 6.9}, "r²SCAN-D4 against ωB97M-V": {"on_each_member's_sign": {"agree": 7, "disagree": 0}, "on_each_pair's_order": {"agree": 18, "disagree": 0, "too_close_to_tell": 3}, "mean_difference": 0.186, "mean_absolute_difference_as_percent_of_the_mean_size": 3.3, "mean_absolute_difference_in_changes_between_members_as_percent_of_their_mean_size": 10.3}, "LC-ωPBE-D3(BJ) against ωB97M-V": {"on_each_member's_sign": {"agree": 7, "disagree": 0}, "on_each_pair's_order": {"agree": 20, "disagree": 0, "too_close_to_tell": 1}, "mean_difference": 0.314, "mean_absolute_difference_as_percent_of_the_mean_size": 4.3, "mean_absolute_difference_in_changes_between_members_as_percent_of_their_mean_size": 14.5}, "CCSD(T) against ωB97M-V": {"on_each_member's_sign": {"agree": 6, "disagree": 0}, "on_each_pair's_order": {"agree": 13, "disagree": 0, "too_close_to_tell": 2}, "mean_difference": 0.817, "mean_absolute_difference_as_percent_of_the_mean_size": 5.4, "mean_absolute_difference_in_changes_between_members_as_percent_of_their_mean_size": 9.0}}}, {"quantity": "the product's shortest bond from the centre to that ligand, in Å", "methods_and_checks": ["B3LYP-D4 in C-PCM water, with no outer waters. Each species' form was chosen by ωB97M-V, allowing for outer waters, and so needn't be its lowest without them, or in another method."], "members": [{"member": "acetate, as C₂H₃O₂⁻", "note": "In [Al(C₂H₃O₂)₂(H₂O)₄]⁺.", "B3LYP-D4": 1.85}, {"member": "acetylacetonate, as C₅H₇O₂⁻", "note": "In [Al(C₅H₇O₂)₂(H₂O)₂]⁺.", "B3LYP-D4": 1.85}, {"member": "chloride, as Cl⁻", "note": "In [AlCl₂(H₂O)₄]⁺.", "B3LYP-D4": 2.255}, {"member": "fluoride, as F⁻", "note": "In [AlF₂(H₂O)₄]⁺.", "B3LYP-D4": 1.733}, {"member": "glycinate, as C₂H₄NO₂⁻", "note": "In [Al(C₂H₄NO₂)₂(H₂O)₂]⁺.", "B3LYP-D4": 1.85}, {"member": "peroxide, as HO₂⁻", "note": "In [Al(HO₂)₂(H₂O)₄]⁺.", "B3LYP-D4": 1.839}, {"member": "silicate, as H₃SiO₄⁻", "note": "In [Al(H₃SiO₄)₂(H₂O)₄]⁺.", "B3LYP-D4": 1.8}]}]}